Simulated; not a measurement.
{"formula": "CaLaCuSi3", "space_group": "Fmmm", "property": "electron–phonon coupling and superconductivity", "method": {"name": "Harmonic phonons and their coupling to the electrons by linear response in r²SCAN, without spin–orbit coupling, and then the isotropic Eliashberg equations, with an assumed μ* of 0.13, the conventional value (arXiv:cond-mat/9604124), which we take at the phonons' root mean square energy", "program": "dft", "known_error": "In our tests on 39 superconductors it gave 0.3 to 5.5 times the measured transition temperature, and typically 1.3 times, on 20 its λ was typically 1.5 times the value inferred from experiment, and a few metals that hardly superconduct, or don't, got transitions of up to 12 K."}, "notes": ["The mesh of phonons stands for a supercell 14 Å wide. The electrons' smearing of 0.4 eV, with which the phonons were calculated, can hide a weak charge-density wave. For the sums over the Fermi surface, the phonons and their coupling were interpolated onto a much denser mesh.", "Our own script gets the gap at 0 K, which is Δ and not 2Δ, from the isotropic transition by Mitrović's fit, the coherence length from that gap, and the penetration depth from λ and the plasma energy, as means over directions for a crystal without defects."], "caution": "Some of these results are doubtful; see the notes after them.", "structure": {"cell": {"a": 8.114, "b": 8.81, "c": 13.989}, "sites": [["Ca", "8f", 0.25, 0.25, 0.25], ["La", "8h", 0, 0.2439, 0], ["Cu", "8i", 0, 0, 0.3325], ["Si", "8i", 0, 0, 0.1692], ["Si", "16n", 0.2455, 0, 0.4151]], "relaxed_in": "r²SCAN", "starting_structure": "a calculated one from the Open Quantum Materials Database"}, "values": {"electron_phonon_coupling_lambda": 0.41, "lambda_by_the_element_that_moves": {"Ca": 0.08, "La": 0.07, "Cu": 0.06, "Si": 0.2}, "three_lowest_branches_share_of_lambda_percent": 7, "most_strongly_coupled_share_of_the_zone_that_gives_half_of_lambda_percent": 44, "superconducting_temperature_K": 0.45, "superconducting_temperature_at_other_mu_star_K": {"0.10": 1.0, "0.16": 0.15}, "superconducting_temperature_anisotropic_K": 0.53, "superconducting_temperature_by_mcmillans_formula_K": 0.51, "superconducting_temperature_by_allen_and_dynes_formula_K": 0.51, "superconducting_gap_meV": 0.069, "london_penetration_depth_nm": 74, "coherence_length_nm": 970, "sommerfeld_coefficient_with_phonon_enhancement_mJ_per_K2_per_mol_of_formula_units": 7.9, "states_of_both_spins_at_fermi_level_per_eV_per_atom": 0.4, "plasma_energy_eV": 3.2, "root_mean_square_fermi_speed_1e6_m_per_s": 0.45, "coupling_weighted_logarithmic_mean_phonon_energy_meV": 20, "coupling_weighted_root_mean_square_phonon_energy_meV": 24, "lambda_times_mean_square_phonon_energy_meV2": 230, "phonon_energy_below_which_half_of_lambda_lies_meV": 19, "highest_phonon_energy_meV": 54}, "ground_state": {"method": "r²SCAN", "program": "dft", "energy_above_hull_meV_per_atom": 1, "magnetic_order": "none"}, "notes_on_the_results": {"notes": ["The anisotropic transition temperature is from equations that let the gap vary over the Fermi surface, and follow the density of states away from the Fermi level. At a quarter of that temperature, the middle 90% of the states at the Fermi level have gaps of 0.064 to 0.096 meV, a spread of 40% of their mean. With a transition under 1 K, that spread is unsure, and isn't among the values.", "With an eighth of the points on the mesh for the Fermi surface, λ comes out within 1%, and the transition within 0.1 K. The full mesh's density of states is within 3% of the converged one. The phonons' own mesh wasn't refined. The phonons were calculated directly at none of the wavevectors that would double the primitive cell, so an instability there could be missed."]}, "run_times": {"this_property": ["r²SCAN single point (12 atoms, 36 k-points): 13 s on 4 vCPUs (Intel Xeon).", "r²SCAN single point (12 atoms, 360 k-points): 13 s on 16 vCPUs (Intel Xeon).", "r²SCAN relaxation (12 atoms, 189 k-points, 4 steps): 13 s on 16 vCPUs (Intel Xeon).", "r²SCAN DFPT electron–phonon coupling with its ground state, Boltzmann resistivity and Eliashberg equations (12 atoms, 72 k-points, 9-point q-mesh, 1,944-point fine k- and q-mesh): 1.7 h on 60 vCPUs (Intel Xeon).", "Together these used 102 vCPU-hours."]}}